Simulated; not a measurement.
{"formula": "TiGa3", "space_group": "I4/mmm", "property": "electric field gradients and quadrupole couplings", "method": {"name": "r²SCAN", "program": "dft", "known_error": "In our tests on 74 crystals, 83 quadrupole couplings of various elements lay typically 10% from the measured ones, and within 25% four times in five, though small ones can be far off."}, "notes": ["The gradients are for atoms at rest. Vzz is the tensor's principal value of largest size. A coupling is the size of eQVzz/h, for the isotope's tabulated quadrupole moment Q (Stone, IAEA, INDC(NDS)-0833, 2021). A site's number counts its element's sites in the structure's order.", "The remaining notes are on the crystal's structure and ground state.", "A crystal with this formula and space group has been made, but this one began from another, predicted structure, and needn't have the same arrangement of atoms."], "caution": "Some of these results are doubtful; see the notes after them.", "structure": {"cell": {"a": 3.82, "c": 16.843}, "sites": [["Ti", "4e", 0, 0, 0.1189], ["Ga", "4c", 0, 0.5, 0], ["Ga", "4d", 0, 0.5, 0.25], ["Ga", "4e", 0, 0, 0.3768]], "relaxed_in": "r²SCAN", "starting_structure": "a guess, made by putting other elements into another crystal's structure, and relaxing or resizing it with learned potentials"}, "values": {"sites": {"Ti": {"Vzz_1e21_V_per_m2": -0.24, "asymmetry": 0.0, "isotope": "49Ti", "quadrupole_coupling_size_MHz": 1.42, "highest_NQR_line_MHz": 0.303}, "Ga1": {"Vzz_1e21_V_per_m2": 6.45, "asymmetry": 0.0, "Vzz_axis": "at right angles to c", "isotope": "69Ga", "quadrupole_coupling_size_MHz": 26.7, "highest_NQR_line_MHz": 13.3}, "Ga2": {"Vzz_1e21_V_per_m2": -1.28, "asymmetry": 0.0, "Vzz_axis": "along c", "isotope": "69Ga", "quadrupole_coupling_size_MHz": 5.28, "highest_NQR_line_MHz": 2.64}, "Ga3": {"Vzz_1e21_V_per_m2": 9.22, "asymmetry": 0.0, "Vzz_axis": "along c", "isotope": "69Ga", "quadrupole_coupling_size_MHz": 38.1, "highest_NQR_line_MHz": 19.1}}}, "ground_state": {"method": "r²SCAN", "program": "dft", "energy_above_hull_meV_per_atom": 5, "magnetic_order": "none"}, "notes_on_the_results": {"notes": ["By Löwdin's projections, Ga1's p orbital along the axis of Vzz holds 0.63 electrons, and the two across it 0.80 each on average; Ga2's p orbital along the axis of Vzz holds 0.78 electrons, and the two across it 0.70 each on average; Ga3's p orbital along the axis of Vzz holds 0.57 electrons, and the two across it 0.78 each on average. These counts move charge from anions to cations, so they compare only between sites with like neighbours, and to about 0.03 electron. In our tests such counts followed large changes of a gradient, but not always those of about 10%.", "At Ti, a coarser mesh of k-points may change the gradient by up to a quarter, or by 0.04 × 10²¹ V/m² where it is small.", "The remaining notes are on the crystal's structure and ground state.", "The crystal lies 5 meV per atom above another structure of this formula, a measured one (COD 1533859) in space group I4/mmm too but with its atoms arranged differently."]}, "run_times": {"this_property": ["r²SCAN single point with electric field gradients (8 atoms, 3,087 k-points): 12 s on 16 vCPUs (Intel Xeon).", "r²SCAN single point with electric field gradients (8 atoms, 1,600 k-points): 18 s on 4 vCPUs (AMD EPYC).", "r²SCAN single point (8 atoms, 800 k-points): 14 s on 4 vCPUs (AMD EPYC).", "Together these used 5.3 vCPU-minutes."]}}